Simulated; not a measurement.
{"formula": "CaGeIrO6", "space_group": "P-31c", "property": "band gap", "method": {"name": "HSE06, without phonons or spin–orbit coupling", "program": "dft", "known_error": "In our one test on a magnet of a 4d or 5d metal HSE06's gap was about 2 eV wider than the measured one, and in 44 magnetic insulators of 3d metals it missed by 0.7 eV on average."}, "notes": ["Whether the gap is direct is judged in the zone of the magnetic cell, which is twice as large as the crystal's primitive cell and folds its bands.", "Spin–orbit coupling, which is left out, may change this gap.", "The remaining notes are on the crystal's structure and ground state.", "The magnetic orders were compared without spin–orbit coupling, which is strong on Ir, and can change which is lowest.", "r²SCAN can choose the wrong magnetic order, or give one to a crystal that really has none."], "caution": "Some of these results are doubtful; see the notes after them.", "structure": {"cell": {"a": 5.053, "c": 10.042}, "sites": [["Ca", "2b", 0, 0, 0], ["Ge", "2c", "1/3", "2/3", 0.25], ["Ir", "2d", "2/3", "1/3", 0.25], ["O", "12i", 0.0046, 0.3711, 0.1462]], "relaxed_in": "r²SCAN", "starting_structure": "a calculated one from the Alexandria database"}, "values": {"band_gap_eV": 1.72, "gap_type": "indirect", "least_direct_gap_eV": 1.87, "band_gap_with_spin_orbit_eV": null}, "ground_state": {"method": "r²SCAN", "program": "dft", "energy_above_hull_meV_per_atom": 12, "band_gap_eV": 0.53, "band_gap_with_spin_orbit_eV": 0.52, "magnetic_order": "antiferromagnetic", "kind_of_order_is_decided_in_this_method": false}, "notes_on_the_results": {"notes": ["HSE06 can hold up moments and open a false gap in a compound of a 4d or 5d metal that is really a metal, as many ruthenates and molybdates are.", "HSE06 with spin–orbit coupling isn't set up here for magnets. The change that the coupling makes in r²SCAN would leave a gap of 1.72 eV, but what it does to this partly filled shell there needn't hold in HSE06.", "The remaining notes are on the crystal's structure and ground state.", "The magnetic order is undecided, since the states that were compared may fill their orbitals differently."]}, "run_times": {"this_property": ["HSE06 single point with band energies (36 atoms, 16 k-points, bands at 6 k-points, spin-polarised): 1.7 min on 16 vCPUs (AMD EPYC)."]}}